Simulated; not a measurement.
{"formula": "CaZn2AlSi", "space_group": "Imm2", "property": "plasma frequency and Fermi velocity", "method": {"name": "r²SCAN", "program": "The DFT code and BoltzTraP2 26.3.1", "known_error": "In our tests on 28 metals, its plasma frequencies missed the measured ones by 13% in the median and were mostly too high, most of all in the magnets Fe and FeSn, at 1.7 and 2.6 times the measured."}, "notes": ["BoltzTraP2 interpolated the bands from 363 irreducible k-points. The sums over the Fermi surface are at 300 K, without spin–orbit coupling. The plasma frequency is Drude's, unscreened. All electrons are taken to have one mean free path λ, which isn't calculated. Correlations that make electrons heavier are left out."], "structure": {"cell": {"a": 4.057, "b": 4.118, "c": 10.911}, "sites": [["Ca", "2a", 0, 0, 0], ["Zn", "2a", 0, 0, 0.3864], ["Zn", "2b", 0, 0.5, 0.7466], ["Al", "2b", 0, 0.5, 0.2489], ["Si", "2a", 0, 0, 0.6069]], "relaxed_in": "r²SCAN", "starting_structure": "a calculated one from the Alexandria database"}, "values": {"plasma_frequency_eV": 4.84, "rms_fermi_velocity_1e5_m_per_s": 8.97, "resistivity_times_mean_free_path_1e-16_ohm_m2": 20.1, "lowest_plasma_frequency_eV": 2.92, "highest_plasma_frequency_eV": 5.64, "resistivity_times_mean_free_path_along_best_axis_1e-16_ohm_m2": 15.1, "resistivity_times_mean_free_path_along_worst_axis_1e-16_ohm_m2": 50.5}, "ground_state": {"method": "r²SCAN", "program": "dft", "energy_above_hull_meV_per_atom": 0, "magnetic_order": "none"}, "notes_on_the_results": {"notes": ["The plasma frequency is 5.64 eV along a, 5.47 along b and 2.92 along c, with a root mean square of 4.84. On their own k-mesh, these sums have 0.20 states per eV and atom at the Fermi level.", "The resistivity times λ is 15.1 × 10⁻¹⁶ Ω m² along a, 15.9 along b and 50.5 along c, with a harmonic mean of 20.1."]}, "run_times": {"this_property": ["r²SCAN single point with band energies, 3 runs (5 atoms, 480 k-points): from 19 s (bands at 152 k-points) to 30 s (bands at 363 k-points) on 4 vCPUs (AMD EPYC), summing to 74 s.", "BoltzTraP2, band interpolation and Boltzmann transport, 2 runs (5 atoms, 3 bands): 6 s (152 irreducible k-points) and 6 s (363 irreducible k-points) on 4 vCPUs (AMD EPYC).", "Together these used 5.7 vCPU-minutes."]}}